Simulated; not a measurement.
{"series": "Crystals of Ti2 with 4 ligands bound by 1 N, 2 ligands bound by 1 N to 2 metal atoms", "what_changes": "the ligands, or the crystal's form", "about": "These values are gathered from the members' own records, and the series may have further members that aren't given here. A pair of members is compared in the methods that have both. The methods disagree on it if two put it in opposite orders, each by more than any stated margin, and it's otherwise too close to tell if one is within that margin. Signs are counted likewise. A percentage is null where the mean size is within the margin. Agreement between methods doesn't show that they're right.", "quantities": [{"quantity": "the static energy of sublimation, in kJ/mol", "methods_and_checks": ["Plane-wave PAW DFT in VASP 6.6.1, at 520 eV, without spin–orbit coupling. rev-vdW-DF2 relaxed the crystal, with its cell and in its starting symmetry unless a mode at Γ proved clearly unstable, and the free molecule. r²SCAN-D4, r²SCAN+rVV10 and, in all but the dearest crystals, PBE0-D4 are single points on those structures. The compound is taken to stay this crystal and to evaporate whole: melting, other crystal forms, the loss of a ligand and decomposition weren't calculated, so a value doesn't show that it can be sublimed. In a check against measurements, rev-vdW-DF2 met our marks for enthalpies and temperatures, but missed our mark for changes between like compounds. They're mostly halides, carbonyls, cyclopentadienyls and β-diketonates, with no amide or alkoxide. Some vibrations, single points and gases' shapes were redone after its first scores. On 69 measured crystals the enthalpy's mean error was 13% in rev-vdW-DF2, 13% in r²SCAN-D4, 19% in r²SCAN+rVV10 and 11% in PBE0-D4, with biases of +8%, +3%, +17% and +3%. Part of that is the measurements', as two of one compound differ by 13% on average, in the 39 that have several. In rev-vdW-DF2 the change between 92 like pairs was off by 14 kJ/mol (81% of its mean size), with the right sign in 40 of the 53 changes of 10 kJ/mol or more. On 29, the kelvins at which a measured pressure is reached were off by 8%, 12%, 8% and 12%, in that order of methods, and the pressures by a mean 1.0, 1.6, 1.0 and 1.7 powers of ten. For the 16 metal-organics, hypothetical packings included, log10 of the calculated pressure over the measured one averaged +1.2, +1.9, +0.1 and +2.4, and 9 M(acac)3's entropies of sublimation were 12 to 20% too high, which r²SCAN+rVV10's high enthalpies offset. Hypothetical packings were off by 24% in 25 enthalpies and 15% in 6 temperatures, in rev-vdW-DF2. The worst temperature, ZrBr4's, was off by -44%."], "members": [{"member": "Ti2(C6H15NSi)2(NMe2)4 (C6H15NSi is CC(C)(C)[Si](C)(C)[N-2]; NMe2 is C[N-]C) in P2_1/c, COD 4327003", "note": "Free Ti2(C6H15NSi)2(NMe2)4 has 1 mode under 15 cm⁻¹ in size. Unless it's only a group's turning, such a mode swings too far in the harmonic model, and each may overstate the pressure two to four times.", "rev-vdW-DF2": 149.7, "r²SCAN-D4": 132.9, "r²SCAN+rVV10": 156.4, "PBE0-D4": 120.8}, {"member": "Ti2(C6H15NSi)2(NMe2)4 (C6H15NSi is CC[Si]([N-2])(CC)CC; NMe2 is C[N-]C) in P2_1/c, COD 4327002", "rev-vdW-DF2": 150.9, "r²SCAN-D4": 130.9, "r²SCAN+rVV10": 152.8, "PBE0-D4": 121.1}, {"member": "Ti2(C10H15N)2(NMe2)4 (C10H15N is [N-2]C12CC3CC(CC(C3)C1)C2; NMe2 is C[N-]C) in P2_1/c, COD 7021662", "rev-vdW-DF2": 175.0, "r²SCAN-D4": 153.5, "r²SCAN+rVV10": 182.4, "PBE0-D4": 143.0}, {"member": "Ti2(C6H18N4Si)2(NMe2)4 (C6H18N4Si is CN(C)[Si]([N-2])(N(C)C)N(C)C; NMe2 is C[N-]C) in P-1, COD 4327006", "rev-vdW-DF2": 164.2, "r²SCAN-D4": 148.4, "r²SCAN+rVV10": 178.7, "PBE0-D4": 127.5}, {"member": "Ti2(hmds)2(C3H9NSi)2(NMe2)2 (hmds is C[Si](C)(C)[N-][Si](C)(C)C; C3H9NSi is C[Si](C)(C)[N-2]; NMe2 is C[N-]C) in C2/c, COD 4069188", "rev-vdW-DF2": 176.6, "r²SCAN-D4": 156.3, "r²SCAN+rVV10": 180.8, "PBE0-D4": 145.7}], "agreement": {"margin": 2.0, "all methods": {"on_each_member's_sign": {"agree": 5, "disagree": 0}, "on_each_pair's_order": {"agree": 8, "disagree": 0, "too_close_to_tell": 2}}, "r²SCAN-D4 against rev-vdW-DF2": {"on_each_member's_sign": {"agree": 5, "disagree": 0}, "on_each_pair's_order": {"agree": 8, "disagree": 0, "too_close_to_tell": 2}, "mean_difference": -18.9, "mean_absolute_difference_as_percent_of_the_mean_size": 11.6, "mean_absolute_difference_in_changes_between_members_as_percent_of_their_mean_size": 19.1}, "r²SCAN+rVV10 against rev-vdW-DF2": {"on_each_member's_sign": {"agree": 5, "disagree": 0}, "on_each_pair's_order": {"agree": 8, "disagree": 0, "too_close_to_tell": 2}, "mean_difference": 6.94, "mean_absolute_difference_as_percent_of_the_mean_size": 4.3, "mean_absolute_difference_in_changes_between_members_as_percent_of_their_mean_size": 36.5}, "PBE0-D4 against rev-vdW-DF2": {"on_each_member's_sign": {"agree": 5, "disagree": 0}, "on_each_pair's_order": {"agree": 8, "disagree": 0, "too_close_to_tell": 2}, "mean_difference": -31.7, "mean_absolute_difference_as_percent_of_the_mean_size": 19.4, "mean_absolute_difference_in_changes_between_members_as_percent_of_their_mean_size": 22.8}}}, {"quantity": "the temperature at which the crystal's vapour pressure is 133 Pa, in K", "methods_and_checks": ["Plane-wave PAW DFT in VASP 6.6.1, at 520 eV, without spin–orbit coupling. rev-vdW-DF2 relaxed the crystal, with its cell and in its starting symmetry unless a mode at Γ proved clearly unstable, and the free molecule. r²SCAN-D4, r²SCAN+rVV10 and, in all but the dearest crystals, PBE0-D4 are single points on those structures. The compound is taken to stay this crystal and to evaporate whole: melting, other crystal forms, the loss of a ligand and decomposition weren't calculated, so a value doesn't show that it can be sublimed. Every method shares rev-vdW-DF2's harmonic vibrations. The crystal has no thermal expansion or disorder, which overstates the entropy of sublimation and the pressure. The gas is ideal, with one conformer and any mirror image. Above its melting point the real pressure is the liquid's, which is lower. In a check against measurements, rev-vdW-DF2 met our marks for enthalpies and temperatures, but missed our mark for changes between like compounds. They're mostly halides, carbonyls, cyclopentadienyls and β-diketonates, with no amide or alkoxide. Some vibrations, single points and gases' shapes were redone after its first scores. On 69 measured crystals the enthalpy's mean error was 13% in rev-vdW-DF2, 13% in r²SCAN-D4, 19% in r²SCAN+rVV10 and 11% in PBE0-D4, with biases of +8%, +3%, +17% and +3%. Part of that is the measurements', as two of one compound differ by 13% on average, in the 39 that have several. In rev-vdW-DF2 the change between 92 like pairs was off by 14 kJ/mol (81% of its mean size), with the right sign in 40 of the 53 changes of 10 kJ/mol or more. On 29, the kelvins at which a measured pressure is reached were off by 8%, 12%, 8% and 12%, in that order of methods, and the pressures by a mean 1.0, 1.6, 1.0 and 1.7 powers of ten. For the 16 metal-organics, hypothetical packings included, log10 of the calculated pressure over the measured one averaged +1.2, +1.9, +0.1 and +2.4, and 9 M(acac)3's entropies of sublimation were 12 to 20% too high, which r²SCAN+rVV10's high enthalpies offset. Hypothetical packings were off by 24% in 25 enthalpies and 15% in 6 temperatures, in rev-vdW-DF2. The worst temperature, ZrBr4's, was off by -44%."], "members": [{"member": "Ti2(C6H15NSi)2(NMe2)4 (C6H15NSi is CC(C)(C)[Si](C)(C)[N-2]; NMe2 is C[N-]C) in P2_1/c, COD 4327003", "note": "Free Ti2(C6H15NSi)2(NMe2)4 has 1 mode under 15 cm⁻¹ in size. Unless it's only a group's turning, such a mode swings too far in the harmonic model, and each may overstate the pressure two to four times.", "rev-vdW-DF2": 450.0, "r²SCAN-D4": 398.0, "r²SCAN+rVV10": 471.0, "PBE0-D4": 360.0}, {"member": "Ti2(C6H15NSi)2(NMe2)4 (C6H15NSi is CC[Si]([N-2])(CC)CC; NMe2 is C[N-]C) in P2_1/c, COD 4327002", "rev-vdW-DF2": 524.0, "r²SCAN-D4": 452.0, "r²SCAN+rVV10": 531.0, "PBE0-D4": 418.0}, {"member": "Ti2(C6H18N4Si)2(NMe2)4 (C6H18N4Si is CN(C)[Si]([N-2])(N(C)C)N(C)C; NMe2 is C[N-]C) in P-1, COD 4327006", "rev-vdW-DF2": 473.0, "r²SCAN-D4": 426.0, "r²SCAN+rVV10": 517.0, "PBE0-D4": 365.0}], "agreement": {"margin": 5.0, "all methods": {"on_each_member's_sign": {"agree": 3, "disagree": 0}, "on_each_pair's_order": {"agree": 2, "disagree": 0, "too_close_to_tell": 1}}, "r²SCAN-D4 against rev-vdW-DF2": {"on_each_member's_sign": {"agree": 3, "disagree": 0}, "on_each_pair's_order": {"agree": 3, "disagree": 0}, "mean_difference": -57.0, "mean_absolute_difference_as_percent_of_the_mean_size": 11.8, "mean_absolute_difference_in_changes_between_members_as_percent_of_their_mean_size": 33.8}, "r²SCAN+rVV10 against rev-vdW-DF2": {"on_each_member's_sign": {"agree": 3, "disagree": 0}, "on_each_pair's_order": {"agree": 3, "disagree": 0}, "mean_difference": 24.0, "mean_absolute_difference_as_percent_of_the_mean_size": 5.0, "mean_absolute_difference_in_changes_between_members_as_percent_of_their_mean_size": 50.0}, "PBE0-D4 against rev-vdW-DF2": {"on_each_member's_sign": {"agree": 3, "disagree": 0}, "on_each_pair's_order": {"agree": 2, "disagree": 0, "too_close_to_tell": 1}, "mean_difference": -101.0, "mean_absolute_difference_as_percent_of_the_mean_size": 21.0, "mean_absolute_difference_in_changes_between_members_as_percent_of_their_mean_size": 24.3}}}]}